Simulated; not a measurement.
{"formula": "Pr2Ni2Sn", "space_group": "Immm", "property": "plasma frequency and Fermi velocity", "method": {"name": "r²SCAN", "program": "Our DFT code and BoltzTraP2 26.3.1", "known_error": "In our tests on 28 metals, its plasma frequencies missed the measured ones by 13% in the median and were mostly too high, most of all in the magnets Fe and FeSn, at 1.7 and 2.6 times the measured."}, "notes": ["BoltzTraP2 interpolated the bands from 820 irreducible k-points. The sums over the Fermi surface are at 300 K, without spin–orbit coupling. The plasma frequency is Drude's, unscreened. All electrons are taken to have one mean free path λ, which isn't calculated. Correlations that make electrons heavier are left out.", "The remaining notes are on the crystal's structure and ground state.", "Pr is calculated as trivalent, with its 4f electrons held in the core, so their moment and levels are left out. Its PAW file is pslibrary's, regenerated with an added f projector that was set by agreement with VASP.", "The ground state's values with spin–orbit coupling are our DFT code's without it, plus the changes that VASP finds in r²SCAN, since our DFT code can't add it with our PAW files that hold 4f electrons in the core."], "structure": {"cell": {"a": 4.351, "b": 5.735, "c": 8.731}, "sites": [["Pr", "4i", 0, 0, 0.2983], ["Ni", "4g", 0, 0.2895, 0], ["Sn", "2b", 0, 0.5, 0.5]], "relaxed_in": "r²SCAN", "starting_structure": "a calculated one from the Materials Project"}, "values": {"plasma_frequency_eV": 3.19, "rms_fermi_velocity_1e5_m_per_s": 3.67, "resistivity_times_mean_free_path_1e-16_ohm_m2": 19.4, "lowest_plasma_frequency_eV": 2.96, "highest_plasma_frequency_eV": 3.57, "resistivity_times_mean_free_path_along_best_axis_1e-16_ohm_m2": 16.6, "resistivity_times_mean_free_path_along_worst_axis_1e-16_ohm_m2": 21.9}, "ground_state": {"method": "r²SCAN", "program": "our DFT code", "energy_above_hull_meV_per_atom": 48, "magnetic_order_without_4f_moments": "none"}, "notes_on_the_results": {"notes": ["The plasma frequency is 3.57 eV along a, 3.02 along c and 2.96 along b, with a root mean square of 3.19. On their own k-mesh, these sums have 0.63 states per eV and atom at the Fermi level.", "The resistivity times λ is 16.6 × 10⁻¹⁶ Ω m² along a, 20.4 along c and 21.9 along b, with a harmonic mean of 19.4."]}, "run_times": {"this_property": ["Our DFT code, r²SCAN single point with band energies, 4 runs (5 atoms, 576 k-points): from 18 s (bands at 136 k-points) to 37 s (bands at 320 k-points) on 4 vCPUs (AMD EPYC), summing to 1.9 min.", "Our DFT code, r²SCAN single point with band energies (5 atoms, 576 k-points, bands at 820 k-points): 10 s on 16 vCPUs (AMD EPYC).", "BoltzTraP2, band interpolation and Boltzmann transport, 3 runs (5 atoms, 5 bands): from 5 s (136 irreducible k-points) to 8 s (820 irreducible k-points) on 4 vCPUs (AMD EPYC), summing to 19 s.", "Together these used 12 vCPU-minutes."]}}